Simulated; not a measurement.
{"formula": "Ta4Nb5Mo", "space_group": "P4/mmm", "property": "orbital make-up of the electronic states", "method": {"name": "r²SCAN, with Löwdin's projections of the states", "program": "our DFT code", "known_error": "In our tests on 61 crystals, our DFT code and VASP agreed within 0.05 eV on a centre and 1 point on a share nine times in ten, but another choice of orbitals often changes a share by 10 to 60% of itself, and typically moves a centre by 0.1 eV, or by 0.3 for an early metal's d and 0.7 for a metal's p."}, "notes": ["Our DFT code projects the states on free atoms' orbitals, made orthogonal by Löwdin's method, and our own script averages over energy, so counts and shares are approximate.", "A shell's centre is the mean energy of the middle 80% of its filled states, over all its element's atoms, and its marks are the means around their 10% and 90% points. Its count includes its share of the bonds, so a formally empty shell has one too.", "Energies are from the Fermi level, and states are counted down to −17 eV. A shell may have gaps between its marks, so its centre is a mean and needn't be a level. Weight in a distant band can pull a mark far out, and the centre too.", "Densities of states are of both spins, and are converged to about 5%, except beside narrow peaks and in dips. Those at the Fermi level are averaged over about 0.1 eV, so beside a steep edge they take in its tail.", "The rest of the states lies in shells that aren't named, such as most elements' outer s, or in no orbital, as between the atoms. Most metals' empty p shells aren't projected on, so their neighbours' counts and shares take in part of that weight.", "These states are calculated without spin–orbit coupling, which would split Ta 5d."], "values": {"filled_shells": {"Ta 5d": {"electrons_per_atom": 3.9, "centre_eV": -1.66, "lower_mark_eV": -3.5, "upper_mark_eV": -0.3}, "Nb 4d": {"electrons_per_atom": 4.3, "centre_eV": -1.77, "lower_mark_eV": -3.6, "upper_mark_eV": -0.3}, "Mo 4d": {"electrons_per_atom": 5.3, "centre_eV": -1.86, "lower_mark_eV": -3.5, "upper_mark_eV": -0.4}}, "states_at_the_fermi_level_per_eV_per_atom": 1.22, "mean_states_per_eV_per_atom_in_ranges_from_the_fermi_level": {"−1.5 to 0 eV": 1.45, "−0.3 to 0 eV": 1.5, "0 to 0.3 eV": 1.03, "0 to 1.5 eV": 0.58}, "shares_at_the_fermi_level_percent": {"Nb 4d": 43, "Ta 5d": 36, "Mo 4d": 6, "the rest": 15}, "states_at_the_fermi_level_per_eV_per_atom_of_its_element": {"Ta 5d": 1.1, "Nb 4d": 1.05, "Mo 4d": 0.72}}, "structure": {"cell": {"a": 3.278, "c": 16.517}, "sites": [["Ta", "2g", 0, 0, 0.101], ["Ta", "2g", 0, 0, 0.3019], ["Nb", "1c", 0.5, 0.5, 0], ["Nb", "2h", 0.5, 0.5, 0.2018], ["Nb", "2h", 0.5, 0.5, 0.4051], ["Mo", "1b", 0, 0, 0.5]], "relaxed_in": "r²SCAN", "starting_structure": "a calculated one from the Alexandria database"}, "ground_state": {"method": "r²SCAN", "program": "our DFT code", "energy_above_hull_meV_per_atom": 29, "magnetic_order": "none"}, "notes_on_the_results": {"notes": ["Within 1.5 eV of the Fermi level the density of states, per eV and atom and averaged over about 0.1 eV, is highest (1.79) at −0.35 eV. It stays above half of that from −1.93 to +0.28 eV, which reaches beyond those 1.5 eV. Within 1.5 eV of the Fermi level it is lowest (0.32) at +1.25 eV."]}, "run_times": {"this_property": ["Our DFT code, r²SCAN single point with density of states (10 atoms, 363 k-points, 1,600-point k-mesh for the density of states): 19 s on 16 vCPUs (AMD EPYC)."]}}